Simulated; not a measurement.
{"formula": "Ti2MoC2", "space_group": "C2/m", "property": "electric field gradients and quadrupole couplings", "method": {"name": "r²SCAN", "program": "dft", "known_error": "In our tests on 74 crystals, 83 quadrupole couplings of various elements lay typically 10% from the measured ones, and within 25% four times in five, though small ones can be far off."}, "notes": ["The gradients are for atoms at rest. Vzz is the tensor's principal value of largest size. A coupling is the size of eQVzz/h, for the isotope's tabulated quadrupole moment Q (Stone, IAEA, INDC(NDS)-0833, 2021). A site's number counts its element's sites in the structure's order."], "caution": "Some of these results are doubtful; see the notes after them.", "structure": {"cell": {"a": 9.547, "b": 4.356, "c": 6.036, "beta": 109.54}, "sites": [["Ti", "4i", 0.0064, 0, 0.2423], ["Ti", "4i", 0.3356, 0, 0.9222], ["Mo", "4i", 0.3424, 0, 0.4125], ["C", "4i", 0.1661, 0, 0.0844], ["C", "4i", 0.4996, 0, 0.2508]], "relaxed_in": "r²SCAN", "starting_structure": "a calculated one from the Alexandria database"}, "values": {"sites": {"Ti1": {"Vzz_1e21_V_per_m2": -1.47, "asymmetry": 0.68, "Vzz_axis": "along b (towards a neighbouring C)", "isotope": "49Ti", "quadrupole_coupling_size_MHz": 8.79, "highest_NQR_line_MHz": 1.79}, "Ti2": {"Vzz_1e21_V_per_m2": 2.08, "asymmetry": 0.64, "Vzz_axis": "at 13° to its shortest bond (to C)", "isotope": "49Ti", "quadrupole_coupling_size_MHz": 12.4, "highest_NQR_line_MHz": 2.54}, "Mo": {"Vzz_1e21_V_per_m2": -15.8, "asymmetry": 0.93, "isotope": "95Mo", "quadrupole_coupling_size_MHz": 8.42, "highest_NQR_line_MHz": 2.25}, "C1": {"Vzz_1e21_V_per_m2": 0.8, "asymmetry": 0.55}, "C2": {"Vzz_1e21_V_per_m2": 0.9, "asymmetry": 0.8}}}, "ground_state": {"method": "r²SCAN", "program": "dft", "energy_above_hull_meV_per_atom": 126, "magnetic_order": "none"}, "notes_on_the_results": {"notes": ["At Mo, C1 and C2, a coarser mesh of k-points may change the gradient by up to a quarter, or by 0.04 × 10²¹ V/m² where it is small.", "Where the asymmetry is near 1, Vzz's sign and axis say little."]}, "run_times": {"this_property": ["r²SCAN single point with electric field gradients, 2 runs (10 atoms): 16 s (1,617 k-points) and 31 s (3,402 k-points) on 16 vCPUs (AMD EPYC)."]}}